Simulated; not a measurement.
{"formula": "C38H16Cl8O4S4", "space_group": "P-1", "property": "magnetic ground state among collinear orders", "method": {"name": "r²SCAN+rVV10", "program": "dft", "known_error": "On insulators without a U in our tests, it told rightly whether a magnet has a net moment or is an antiferromagnet in 124 of 135, missed measured ordered moments by 0.4 μB on average, and gave an order to 9 of 22 that really have none. Its competing phases and elements may have used any of our builds. Put on one zero, their energies agreed within 0.13 meV per atom in nine of ten, but about one magnetic run in fifty ended in another state."}, "notes": ["The formula unit of a net moment is C₁₉H₈O₂S₂Cl₄.", "The moments are spins alone, and a site's is that within a sphere whose radius is about 0.4 of its atom's shortest bond.", "A label such as C2 counts that element's sites, in the structure's order."], "caution": "Some of these results are doubtful; see the notes after them.", "values": {"magnetic_order": "ferrimagnetic", "kind_of_order_is_decided_in_this_method": true, "net_moment_μB_per_formula_unit": 0.01, "magnetisation_T": 0.0, "site_moments_μB": {"C2": 0.04, "O2": -0.09, "S1": 0.04, "S2": 0.04}, "list_of_orders": [{"order": "weak moments", "energy_meV_per_magnetic_atom": 0}, {"order": "no moments", "energy_meV_per_magnetic_atom": 32}]}, "structure": {"cell": {"a": 7.536, "b": 7.517, "c": 15.616, "alpha": 93.56, "beta": 96.2, "gamma": 93.32}, "sites": [["C", "2i", 0.0059, 0.1433, 0.2353], ["C", "2i", 0.0273, 0.5655, 0.4739], ["C", "2i", 0.0587, 0.0297, 0.0899], ["C", "2i", 0.0576, 0.5184, 0.0924], ["C", "2i", 0.0954, 0.7434, 0.3469], ["C", "2i", 0.1118, 0.9154, 0.9427], ["C", "2i", 0.118, 0.4267, 0.9437], ["C", "2i", 0.1179, 0.0619, 0.1797], ["C", "2i", 0.1571, 0.8503, 0.4173], ["C", "2i", 0.1613, 0.8106, 0.7967], ["C", "2i", 0.1714, 0.9436, 0.0348], ["C", "2i", 0.1716, 0.444, 0.0297], ["C", "2i", 0.2184, 0.8388, 0.8848], ["C", "2i", 0.2876, 0.0102, 0.2126], ["C", "2i", 0.3353, 0.8897, 0.0711], ["C", "2i", 0.3925, 0.9232, 0.159], ["C", "2i", 0.407, 0.3468, 0.4492], ["C", "2i", 0.4342, 0.3549, 0.5429], ["C", "2i", 0.4826, 0.4996, 0.4091], ["H", "2i", 0.056, 0.1682, 0.3029], ["H", "2i", 0.1045, 0.7728, 0.2806], ["H", "2i", 0.2228, 0.9832, 0.4182], ["H", "2i", 0.2494, 0.7501, 0.7543], ["H", "2i", 0.3508, 0.8024, 0.9079], ["H", "2i", 0.3331, 0.0419, 0.2804], ["H", "2i", 0.423, 0.8216, 0.0314], ["H", "2i", 0.4785, 0.118, 0.8149], ["O", "2i", 0.1059, 0.533, 0.1699], ["O", "2i", 0.321, 0.2202, 0.4053], ["S", "2i", 0.0029, 0.4619, 0.6372], ["S", "2i", 0.1301, 0.7678, 0.5157], ["Cl", "2i", 0.2446, 0.338, 0.8698], ["Cl", "2i", 0.3558, 0.1706, 0.5908], ["Cl", "2i", 0.3729, 0.3812, 0.0737], ["Cl", "2i", 0.4521, 0.4883, 0.2986]], "relaxed_in": "r²SCAN+rVV10", "starting_structure": "a measured one from the Crystallography Open Database"}, "ground_state": {"method": "r²SCAN+rVV10", "program": "dft", "energy_above_hull_meV_per_atom": 298}, "notes_on_the_results": {"notes": ["By their coarse meshes of k-points, the list's energies can be several meV off.", "The sites' moments are largely cancelled by an opposed spin that is spread over the other atoms and between them.", "This is the lowest state found from two collinear starts. The list's distances and energies, per magnetic atom, are from rougher runs with fewer k-points, on the structure relaxed from parallel spins. With the two compared states relaxed and with the full k-points, the best other state whose large spins aren't parallel, which has no moments, lies 24 meV per magnetic atom higher. The atoms that count as magnetic here are half of the O.", "In r²SCAN+rVV10, a gap as narrow as this crystal's is often half the real one, or less."]}}